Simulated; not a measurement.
{"material": "amorphous Hf₆₄Al₂₅Y₁₁ oxide", "family": "amorphous high-κ oxides", "design": {"base": "Hf", "second": "Y", "second_percent": 11, "third": "Al", "third_percent": 25, "fourth": null, "fourth_percent": 0, "nitrogen": 0}, "nominal_atomic_percent": {"Al": 8.87, "Hf": 22.7, "O": 64.54, "Y": 3.9}, "method": "One cell of this glass, which learned potentials quenched from the melt and DFT then relaxed. One cell's values scatter about the glass's. Springs kept the hot anions from pairing. So fast a quench leaves more disorder than a real glass has, and the composition may really crystallise or unmix. VASP then calculated the cells in r²SCAN+rVV10 at one k-point, without spin. A cell counts as relaxed if no force is over 0.15 eV/Å. A learned potential proposes how the ions follow a strain or a field, and directions in which it slides are pinned. That can leave one cell's modulus a fifth too high. The moduli are Voigt's averages, an upper bound. Neighbours are counted within 1.32 times the cation's usual distance to its three nearest anions, and their means are over the cations. The mean bond length averages each kind of bond's median. The formation energy is from the elements' crystals and molecules, whose runs had their own cutoff and k-meshes, with no correction. The electrons' responses are plain r²SCAN's. The spectrum is of independent electrons on a finer mesh, with the empty bands raised by HSE06's shift. Tauc's line is fitted where α is 30,000 to 200,000 per cm, and no gap is given where it ends well below the cells' lowest transitions. The index is at 633 nm, from ε∞ in a finite field, with that spectrum's dispersion.", "check_against_measurements": {"summary": "Against measurements on dense films and bulk glasses of oxides and oxynitrides, this method's mean error, and its root-mean-square error in a change, were: density 1% low and 5% (45 cases); Young's modulus 18% low and 21% (29 cases); index 1% high and 3% (34 cases); dielectric constant κ 3% low and 37% (76 cases); Tauc gap 13% low and 23% (31 cases, and 1 with no value). Over amorphous materials of all sorts, they were 1% high and 2% for 50 bond lengths, and 1% high and 13% for 53 coordination numbers. No formation energy or thermal conductivity was compared.", "properties": {"density": {"bar": "met", "least_change_taken_as_resolved": "12%"}, "Young's modulus": {"bar": "missed, with an error in a change of 21% (23% among films), against a bar of 11% and 64% for predicting no change", "least_change_taken_as_resolved": "26%"}, "refractive index": {"bar": "missed, with an error in a change of 4.1% among films, against a bar of 3.5% and 19% for predicting no change", "least_change_taken_as_resolved": "7%"}, "dielectric constant κ": {"bar": "missed, with an error in a change of 37% (45% among films), against a bar of 15% and 90% for predicting no change", "least_change_taken_as_resolved": "57%"}, "Tauc gap": {"bar": "missed, with an error in a change of 23%, against a bar of 9% and 39% for predicting no change", "least_change_taken_as_resolved": "26%"}, "mean bond length": {"bar": "missed, with an error in a change of 2.7% among films, against a bar of 2% and 22% for predicting no change", "least_change_taken_as_resolved": "4%"}, "mean coordination number": {"bar": "missed, with an error in a change of 13% (15% among films), against a bar of 10% and 69% for predicting no change", "least_change_taken_as_resolved": "17%"}}}, "atoms_in_the_cell": {"Al": 9, "Hf": 23, "O": 64, "Y": 3}, "density_g_per_cm3": 7.565, "youngs_modulus_gpa": 134.498, "mean_coordination": 5.8, "mean_bond_length_angstrom": 2.056, "formation_energy_ev_per_atom": -3.589, "static_dielectric_constant": 16.49, "refractive_index": 1.973, "tauc_gap_ev": 5.444, "bulk_modulus_gpa": 126.256, "shear_modulus_gpa": 50.852, "electronic_dielectric_constant": 3.789, "hse06_gap_between_levels_at_gamma_ev": 5.373, "failures": [], "structure_from_the_learned_potential": {"cubic_cell_side_angstrom": 10.752, "positions_angstrom": {"Al": [[0.229, 0.357, 4.669], [7.895, 8.801, 2.408], [4.533, 4.306, 4.613], [2.83, 7.182, 0.75], [7.866, 3.12, 10.343], [7.108, 3.662, 4.669], [5.127, 1.75, 10.336], [7.487, 7.588, 5.384], [1.761, 2.742, 10.107]], "Hf": [[4.966, 9.254, 5.188], [6.207, 0.741, 2.789], [2.094, 4.401, 7.38], [1.359, 10.199, 10.432], [10.246, 8.056, 3.996], [9.091, 2.465, 7.273], [6.042, 7.386, 10.552], [7.838, 5.883, 8.449], [10.564, 4.824, 9.617], [9.285, 2.162, 2.836], [8.372, 0.283, 10.443], [4.21, 4.845, 10.241], [2.781, 6.779, 5.364], [0.922, 4.859, 1.863], [0.327, 7.977, 7.298], [2.007, 2.65, 4.873], [5.689, 3.141, 7.744], [10.125, 5.072, 4.633], [2.646, 9.44, 2.646], [6.27, 10.39, 8.199], [8.265, 10.487, 5.64], [9.898, 7.923, 10.734], [5.365, 6.516, 2.797]], "O": [[6.69, 7.765, 1.711], [7.396, 6.515, 6.743], [8.735, 3.662, 5.396], [9.85, 9.02, 5.993], [0.431, 8.599, 9.293], [8.259, 8.846, 4.136], [1.342, 1.229, 9.388], [6.009, 5.846, 9.277], [1.853, 9.135, 7.054], [9.46, 8.111, 1.986], [1.648, 8.472, 0.991], [4.339, 7.521, 6.314], [1.868, 0.682, 5.343], [2.674, 5.444, 0.996], [3.466, 2.75, 10.689], [2.099, 0.292, 1.406], [2.99, 9.923, 9.413], [10.656, 3.602, 7.993], [9.967, 0.973, 6.246], [8.67, 4.636, 10.17], [9.206, 0.423, 3.92], [1.943, 4.397, 9.404], [3.967, 7.93, 1.874], [7.345, 1.189, 6.946], [6.028, 7.693, 4.324], [6.395, 10.694, 4.598], [1.963, 3.638, 2.95], [8.814, 6.534, 4.622], [6.083, 3.249, 10.017], [4.836, 1.452, 8.494], [0.426, 6.29, 3.179], [2.019, 6.499, 7.447], [4.531, 10.132, 6.931], [0.757, 9.613, 3.656], [0.475, 3.394, 0.408], [10.035, 10.056, 0.259], [5.232, 1.75, 1.385], [4.178, 4.309, 8.256], [5.4, 5.63, 0.961], [6.354, 0.457, 10.141], [8.723, 1.943, 9.268], [3.164, 8.56, 4.381], [8.417, 2.105, 0.994], [7.332, 2.338, 3.505], [2.582, 2.552, 6.887], [5.752, 3.498, 5.795], [3.773, 6.907, 10.032], [3.932, 2.682, 4.11], [0.612, 6.976, 5.45], [9.937, 6.37, 8.399], [3.301, 4.798, 5.803], [3.756, 5.848, 3.764], [0.825, 4.155, 5.651], [9.831, 4.102, 2.879], [7.48, 10.375, 1.728], [0.417, 1.856, 3.688], [6.923, 9.099, 6.429], [4.281, 10.627, 3.106], [7.586, 3.887, 7.868], [6.119, 4.833, 3.764], [0.135, 6.203, 0.322], [8.179, 10.011, 8.791], [5.594, 8.742, 9.173], [8.046, 7.405, 10.068]], "Y": [[3.234, 1.999, 2.122], [3.587, 8.171, 8.223], [2.651, 0.474, 7.498]]}}, "structure_relaxed_by_dft": {"cubic_cell_side_angstrom": 10.737, "positions_angstrom": {"Al": [[0.248, 0.365, 4.633], [7.869, 8.817, 2.412], [4.533, 4.299, 4.589], [2.821, 7.157, 0.744], [7.839, 3.123, 10.319], [7.113, 3.675, 4.667], [5.101, 1.728, 10.323], [7.465, 7.6, 5.38], [1.747, 2.734, 10.087]], "Hf": [[4.937, 9.264, 5.137], [6.196, 0.773, 2.813], [2.077, 4.374, 7.38], [1.349, 10.177, 10.42], [10.215, 8.052, 3.991], [9.081, 2.476, 7.258], [6.025, 7.375, 10.54], [7.824, 5.884, 8.445], [10.542, 4.812, 9.622], [9.308, 2.164, 2.804], [8.357, 0.294, 10.415], [4.206, 4.827, 10.215], [2.769, 6.755, 5.352], [0.916, 4.867, 1.881], [0.317, 7.944, 7.296], [2.036, 2.658, 4.877], [5.688, 3.118, 7.727], [10.12, 5.097, 4.661], [2.645, 9.409, 2.641], [6.248, 10.373, 8.174], [8.263, 10.49, 5.643], [9.886, 7.914, 0.004], [5.377, 6.508, 2.787]], "O": [[6.673, 7.778, 1.705], [7.369, 6.53, 6.742], [8.725, 3.683, 5.426], [9.833, 8.994, 5.99], [0.421, 8.583, 9.277], [8.242, 8.862, 4.136], [1.324, 1.215, 9.38], [5.998, 5.831, 9.265], [1.853, 9.085, 7.024], [9.43, 8.113, 1.992], [1.63, 8.442, 0.988], [4.34, 7.492, 6.271], [1.884, 0.676, 5.316], [2.672, 5.425, 0.997], [3.452, 2.739, 10.66], [2.128, 0.273, 1.397], [2.976, 9.884, 9.392], [10.664, 3.583, 8.004], [9.969, 0.985, 6.233], [8.65, 4.638, 10.168], [9.212, 0.446, 3.92], [1.94, 4.393, 9.406], [3.956, 7.903, 1.873], [7.327, 1.226, 6.939], [6.019, 7.716, 4.301], [6.393, 10.719, 4.618], [1.991, 3.692, 2.995], [8.772, 6.536, 4.61], [6.056, 3.232, 9.999], [4.818, 1.43, 8.482], [0.432, 6.315, 3.175], [2.029, 6.47, 7.42], [4.516, 10.103, 6.908], [0.751, 9.596, 3.645], [0.484, 3.376, 0.439], [10.017, 10.046, 0.262], [5.186, 1.711, 1.384], [4.174, 4.299, 8.228], [5.395, 5.619, 0.958], [6.347, 0.455, 10.119], [8.705, 1.955, 9.248], [3.116, 8.527, 4.377], [8.405, 2.112, 0.981], [7.359, 2.362, 3.496], [2.593, 2.528, 6.894], [5.747, 3.513, 5.783], [3.77, 6.893, 10.016], [3.97, 2.649, 4.085], [0.561, 6.909, 5.458], [9.93, 6.337, 8.378], [3.247, 4.731, 5.749], [3.774, 5.848, 3.767], [0.794, 4.105, 5.661], [9.841, 4.099, 2.905], [7.462, 10.391, 1.741], [0.48, 1.839, 3.619], [6.909, 9.104, 6.415], [4.302, 10.54, 3.156], [7.574, 3.893, 7.872], [6.128, 4.831, 3.746], [0.137, 6.193, 0.335], [8.183, 10.022, 8.741], [5.593, 8.727, 9.149], [8.035, 7.408, 10.06]], "Y": [[3.184, 2.022, 2.113], [3.602, 8.139, 8.192], [2.635, 0.445, 7.486]]}}, "run_times": ["melt and quench on the learned potential PET-MAD-S 1.6 (with VASP's single points, to correct its pressure), 6 runs (96 to 104 atoms): 8,055 to 9,783 s each on 4 vCPUs (AMD EPYC).", "r²SCAN+rVV10 relaxation in VASP, 6 runs (96 to 104 atoms): 339 to 1,042 s each on 16 vCPUs (AMD EPYC).", "r²SCAN response to a field in VASP, 4 runs (96 to 104 atoms): 1,541 to 1,902 s each on 16 vCPUs (AMD EPYC).", "r²SCAN+rVV10 force constants in VASP, 4 runs (96 to 104 atoms): 628 to 713 s each on 16 vCPUs (AMD EPYC).", "r²SCAN+rVV10 elastic constants in VASP, 6 runs (96 to 104 atoms): 785 to 1,070 s each on 16 vCPUs (AMD EPYC, Intel Xeon).", "HSE06 levels in VASP, 4 runs (96 to 104 atoms): 148 to 355 s each on 16 vCPUs (AMD EPYC, Intel Xeon).", "r²SCAN optical spectrum in VASP, 4 runs (96 to 104 atoms): 600 to 978 s each on 16 vCPUs (AMD EPYC)."]}